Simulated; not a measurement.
{"formula": "ZrCuP", "space_group": "I4/mmm", "property": "optical response and colour of a metal", "method": {"name": "r²SCAN", "program": "dft", "known_error": "In our tests on 21 metals, its reflectance near 633 nm missed the measured one by 4 percentage points in the median, but by 19 to 28 in copper, TiN and AuAl₂, and in an earlier test by 38 in VN."}, "notes": ["The spectrum is that of independent particles, without local fields or spin–orbit coupling. The free electrons' damping isn't calculated, but taken as 0.1 eV. The transitions between bands are smeared by 0.1 eV, and their lifetimes, which would smooth peaks and dips, are left out.", "A reflectance is a flat surface's at normal incidence, and the colour is that of its mirror reflection in daylight. They and ε are means over polarisations. The film is free-standing and has that mean ε, and the sunlight is AM1.5G. The sphere is far smaller than the wavelength, and a value for a range is a mean over photon energy.", "r²SCAN puts the filled d bands of Cu too high, so any transitions from them begin too low, in a true metal by some tenths of an eV.", "The lowest plasmon is taken as the first energy at which ε₁ rises through zero with an ε₂ under 2, or under 5 if that zero is sharp. The strongest peak of energy loss can lie far higher. Over 8 eV ε₁ often grazes zero, so the plasmon can be many eV wide, and another zero could have counted. Its energy hasn't been tested against measurement."], "values": {"unscreened_plasma_energy_of_free_electrons_eV": 4.46, "least_unscreened_plasma_energy_over_polarisations_eV": 3.43, "polarisation_of_plasmon_and_onset": "across c", "lowest_plasmon_eV": 18.61, "interband_onset_eV": null, "reflectance_percent": {"450 nm": 45, "550 nm": 48, "633 nm": 45, "650 nm": 45}, "permittivity_at_633_nm": {"ε1": 5.6, "ε2": 17}, "interband_ε2": {"0.5 eV": 33, "0.75 eV": 19, "1 eV": 19, "1.25 eV": 19, "1.5 eV": 16, "2 eV": 17, "3 eV": 13, "5 eV": 10}, "colour_CIELAB": {"L*": 74, "a*": -4, "b*": 2, "C*": 4}, "sunlight_absorbed_by_an_opaque_piece_percent": 48, "daylight_through_a_10_nm_film_percent": 26, "width_of_hyperbolic_range_eV": 0.0, "absorption_of_a_small_sphere_in_water_um2_per_um3": {"400 to 700 nm": 14, "700 to 1350 nm": 7.2}, "mean_interband_ε2_from_800_to_2500_nm": 21}, "structure": {"cell": {"a": 3.686, "c": 13.327}, "sites": [["Zr", "4e", 0, 0, 0.1708], ["Cu", "4c", 0, 0.5, 0], ["P", "4e", 0, 0, 0.3699]], "relaxed_in": "r²SCAN", "starting_structure": "a calculated one from the Alexandria database"}, "ground_state": {"method": "r²SCAN", "program": "dft", "energy_above_hull_meV_per_atom": 97, "magnetic_order": "none"}, "notes_on_the_results": {"notes": ["The free electrons' plasma energy is 4.46 eV (4.9 across c and 3.4 along c). The plasmon is given for light polarised across c, where the crystal conducts best. That polarisation's ε₁ first rises through zero at 1.51 eV, but with an ε₂ of 14 that is too damped to count as a plasmon. The lowest zero that is sharp, or has little loss, is the plasmon at 18.61 eV.", "Up to 8 eV, the mean ε₂ of the transitions between bands has a local peak of 11 at 6.8 eV. For light polarised across c, the ε₂ of the transitions between bands is already over 1 at 0.3 eV, the lowest energy that is looked at, so no onset is given. A clear window, in which it stays under 1 just above the plasmon, is looked for only where the plasmon lies under 5 eV.", "At 633 nm, by axis, ε is 5.2 + 12i across c and 6.4 + 27i along c. Depending on the polarisation, it reflects 40% across c and 55% along c, a contrast of 16 points by the unrounded values.", "The absorption of a small sphere of it in water has no strong, clear peak between 0.5 and 5 eV, but rises to 44 μm² per μm³ by 5 eV. The sphere's plasmon needs ε₁ near −3.5 and a small ε₂.", "From 5.15 eV to 6.88 eV, ε₁ is negative for one polarisation and positive for another, and that is the widest of several such stretches. But to count as hyperbolic it has to be larger in size than ε₂ in both, and no such range is 0.05 eV wide. Within that stretch it comes nearest at 6.73 eV, where ε is 3.0 + 11i across c and −2.2 + 8.9i along c."]}, "run_times": {"this_property": ["r²SCAN single point with independent-particle optics (6 atoms, 800 k-points, 400-point k-mesh for the optics, 77 bands, k·p interpolation between the k-points): 36 s on 4 vCPUs (Intel Xeon)."]}}